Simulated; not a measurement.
{"formula": "Bi(HSeO3)(SeO3)", "space_group": "Cc", "property": "point defect", "of": {"defect": "Sn on Bi's site"}, "method": {"name": "r²SCAN+rVV10 supercell at one k-point, searched from several starting structures in PBEsol, relaxed in VASP, given its energies by single points in our DFT code, corrected for its size, and set against HSE06's band edges", "program": "VASP 6.6.1 for the supercells' structures, with our DFT code for their energies, our DFT code for the band edges and the permittivity, and pydefect 0.10.1 for the correction", "known_error": "Twenty donors' levels were 0.15 eV from measured ones on average, but the seven deeper than 0.1 eV were 0.4 off and the worst 1.4; formation energies were 0.5 eV off for Schottky and Frenkel pairs, nearly all in halides, and a like calculation of neutral oxygen vacancies was 0.8 eV off. All those tests but the oxygen vacancies' had VASP's energies for the supercells, and not our DFT code's. The cells weren't relaxed again in our DFT code, which would usually change the energies only slightly. A capture's relaxation and emission peak are more sensitive to that."}, "notes": ["Charges from +1 to −1 were calculated, in a supercell of 120 atoms whose images lie 11.0 Å apart. There, at one k-point, VASP relaxed eight defect structures with PBEsol, and then, with r²SCAN+rVV10, the best at each charge that the defect held. A relaxation stops, often at its first step in the second functional, once it is predicted to gain under 4 meV more in the first or 8 meV in the second, and that gain is counted. One that runs out of steps may have up to 50 meV left. The size correction (after Kumagai and Oba) uses a static permittivity of 8.6 to 18.9 by axis.", "Only the nearest neighbours are listed, so longer bonds may be left out. In such a compound of Bi, HSE06's gap may be too wide as well as too narrow, and the levels' depths err with it. The edges' error also passes into the formation energies of charged states, and of those with a shallow or localised carrier.", "The remaining notes are on the crystal's structure and ground state.", "Without spin–orbit coupling, a wide gap in r²SCAN+rVV10 of an oxide of Bi is typically within about 10% of the measured edge of absorption.", "With spin–orbit coupling a gap in r²SCAN+rVV10 is usually too narrow, so it needn't be nearer the real one than the gap without."], "caution": "The crystal's structure or ground state is in some doubt; see the notes after the results.", "values": {"host_band_gap_eV": 4.88, "stable_charges": [1, -1], "transition_levels": [{"charges": "+1/-1", "above_valence_band_eV": 2.55, "below_conduction_band_eV": 2.33}], "formation_energy_with_fermi_level_at_valence_band_top_eV": {"+1": -1.0, "0": 1.87, "-1": 4.1}, "formation_energy_with_fermi_level_in_mid_gap_eV": 1.44, "growth_for_these_energies": {"favours_the_defect": "most", "chemical_potentials_from_elements_at_0_K_eV": {"Sn": -3.75, "Bi": -2.54}, "in_equilibrium_with": ["the phases into which the crystal would decompose, in its place", "elemental Se", "solid Bi₂(SeO₃)₃ from the Materials Project", "solid Sn(SeO₃)₂ from the Materials Project", "solid Bi(HSeO₃)(SeO₃)·2H₂O (structure by analogy)"]}, "capture_of_a_carrier": {"charge_before": 0, "captures": "electron", "zero_phonon_line_eV": 2.65, "relaxation_energy_eV": 1.26, "mean_phonon_energy_meV": 57, "huang_rhys_factor": 22.2, "classical_barrier_to_nonradiative_capture_eV": 0.38, "emission_peak_if_radiative_eV": 1.39, "emission_width_at_300_K_eV": 0.7}}, "structure": {"cell": {"a": 5.483, "b": 7.547, "c": 13.939, "beta": 89.24}, "sites": [["Bi", "4a", 0, 0.1936, 0], ["H", "4a", -0.0843, 0.1082, 0.7994], ["Se", "4a", 0.456, 0.0667, 0.1404], ["Se", "4a", 0.478, 0.3081, 0.822], ["O", "4a", 0.2599, 0.2468, 0.3576], ["O", "4a", 0.2215, 0.3257, 0.6235], ["O", "4a", 0.3267, 0.3543, 0.9256], ["O", "4a", 0.2435, 0.2313, 0.1299], ["O", "4a", 0.4093, -0.0261, 0.0276], ["O", "4a", 0.5592, 0.5278, 0.789]], "relaxed_in": "r²SCAN+rVV10", "starting_structure": "a calculated one from the Materials Project"}, "ground_state": {"method": "r²SCAN+rVV10", "program": "our DFT code", "energy_above_hull_meV_per_atom": 27, "magnetic_order": "none"}, "notes_on_the_results": {"notes": ["Aligned by the mean electrostatic potential, HSE06's valence-band top lies 0.50 eV below r²SCAN+rVV10's, and its conduction-band bottom 0.38 eV above r²SCAN+rVV10's, whose gap is 4.00 eV with the supercell's settings. These values leave out spin–orbit coupling, which narrows the ground state's gap by 0.75 eV. Unless it is said below, a deep level stays put while those edges move, so its depth changes by that edge's shift.", "The formation energies and levels are from single points in our DFT code with r²SCAN+rVV10, at the same k-point, on the structures that VASP relaxed: the perfect cell's and the defect's at charges of +1, 0 and −1. The elements' energies are our DFT code's too, as the chemical potentials are. The structures, the spins, the orbitals that decide which states count and the relaxation that follows a capture are VASP's. So are r²SCAN's own gap and band edges above, and the energy by which the perfect crystal traps a carrier, which therefore compares only roughly with the energies here.", "The level (+1/−1) takes more than one electron at once (negative U), and there the charge 0 lies 0.33 eV higher.", "At a charge of −1, it has 5 O at 2.23 to 2.64 Å, where Bi had 5 O at 2.21 to 2.44 Å. At a charge of +1, it has 6 O at 2.06 to 2.11 Å, where Bi had 5 O at 2.21 to 2.44 Å, and lies 0.4 Å off the site, and one O atom has moved 1.1 Å towards the defect's site.", "These energies put the crystal 27 meV per atom above its competing phases, which is within the functional's error, so the chemical potentials are those at which those phases coexist.", "At a charge of 0 the defect can capture an electron from the conduction-band bottom, which frees 2.65 eV. The atoms then move, by 5.4 amu^½ Å in mass-weighted distance, and give 1.26 eV to phonons, so the emission peaks at 1.39 eV. Of that relaxation, 0.30 eV is the correction for the cell's size, mostly for the ions' polarisation beyond it. The motion and its forces are only those within the cell. By the forces that set off that motion, the phonons' mean energy is 57 meV, and so the Huang–Rhys factor is 22. That makes the band 0.63 eV wide at half its height in the cold, and 0.70 eV at 300 K. The two states' parabolas cross 0.38 eV up, which is the classical barrier to capture without light. Any error in HSE06's gap passes into these energies. This capture is at the level (0/−1), 2.23 eV above the valence-band top and 2.65 eV below the conduction-band bottom. That isn't among the levels above, since the state at a charge of 0 misses being stable by 0.33 eV where it comes nearest. In that state, with one unpaired electron and 48% of the atoms' spin on one Sn, it has 5 O at 2.10 to 2.26 Å, where Bi had 5 O at 2.21 to 2.44 Å. Stiff modes rule the phonons' mean energy, so the Huang–Rhys factor is a lower bound. The electron is taken from its band's edge, though by this method it first traps itself in this crystal, by 1.64 eV, which would lower the zero-phonon line by as much. In our tests in GaN, this method's emission peaks were 0.15 to 0.9 eV too low.", "H₂ and O₂ are taken as no richer than at 1000 K and 1 bar, and all else is at 0 K. With the Fermi level less than 1.00 eV above the valence-band top, or less than 0.78 eV below the conduction-band bottom, its energy is below zero, so it would form until it had pushed the Fermi level back.", "The remaining notes are on the crystal's structure and ground state.", "The crystal's relaxation moved far from the starting structure."]}, "run_times": {"this_property": ["Our DFT code, r²SCAN single point (20 atoms, 30 k-points): 12 s on 4 vCPUs (Intel Xeon).", "Our DFT code, r²SCAN single point (20 atoms, 144 k-points): 11 s on 16 vCPUs (Intel Xeon).", "Our DFT code, r²SCAN single point with band energies, 2 runs (20 atoms, 30 k-points): 17 s (bands at 45 k-points) and 68 s (bands at 79 k-points) on 16 vCPUs (Intel Xeon).", "Our DFT code, r²SCAN single point with band energies, 2 runs (20 atoms): 22 s (30 k-points, bands at 15 k-points) and 26 s (72 k-points, bands at 4 k-points) on 4 vCPUs (Intel Xeon).", "Our DFT code, HSE06 single point with band energies (20 atoms, 30 k-points, bands at 4 k-points): 14 min on 16 vCPUs (Intel Xeon).", "Our DFT code, r²SCAN DFPT Γ-point phonons, permittivity and Born charges with their ground state (20 atoms, 30 k-points, 144-point k-mesh for the field's response in a reduced basis): 16 min on 16 vCPUs (Intel Xeon).", "pydefect, finite-size charge corrections, 9 runs: 2 to 3 s each on 4 vCPUs (Intel Xeon), summing to 19 s.", "Our DFT code, r²SCAN+rVV10 single point, 4 runs (120 atoms, 1 k-point): from 1.9 min to 2.3 min (charged cell) on 16 vCPUs (Intel Xeon), summing to 7.9 min.", "Our DFT code, r²SCAN+rVV10 single point with band energies (20 atoms, 72 k-points, bands at 4 k-points): 83 s on 4 vCPUs (Intel Xeon).", "Its runs, timed or not, include those on the perfect crystal, and any on an element, but not those behind its hull of competing phases."]}}